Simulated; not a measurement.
{"formula": "LaCe2PbSn6", "space_group": "Cmmm", "property": "magnetic ground state among collinear orders", "method": {"name": "r²SCAN", "program": "dft", "known_error": "On compounds of Ce, Yb and the actinides in our tests, it told rightly whether a magnet has a net moment or is an antiferromagnet in 29 of 41, and gave moments to 30 of 43 that have no magnetic order. Its competing phases and elements may have used any of our builds. Put on one zero, their energies agreed within 0.13 meV per atom in nine of ten, but about one magnetic run in fifty ended in another state."}, "notes": ["The moments are spins alone, and a site's is that within a sphere whose radius is about 0.4 of its atom's shortest bond.", "The values with spin–orbit coupling rest on a further run, with no atom moved and the spins started along c. All the others leave it out. A small change in Ce's spin doesn't show that the coupling matters little.", "r²SCAN leaves the 4f electron of trivalent Ce at the Fermi level, which can make an insulator a metal. A partly filled 4f shell has several states in r²SCAN, and a calculation can end in one that is up to 0.1 eV per atom above the lowest.", "r²SCAN can give a metal moments that are too large, or that the real one lacks, and can choose the wrong order.", "The moment on Ce is the spin alone, without the orbital moment, which opposes the spin and is usually larger."], "caution": "Some of these results are doubtful; see the notes after them.", "structure": {"cell": {"a": 4.592, "b": 26.324, "c": 4.692}, "sites": [["La", "2a", 0, 0, 0], ["Ce", "4i", 0, 0.1854, 0], ["Pb", "2c", 0.5, 0, 0.5], ["Sn", "4i", 0, 0.4036, 0], ["Sn", "4j", 0, 0.0977, 0.5], ["Sn", "4j", 0, 0.2876, 0.5]], "relaxed_in": "r²SCAN", "starting_structure": "a calculated one from the Open Quantum Materials Database"}, "values": {"magnetic_order": "antiferromagnetic", "kind_of_order_is_decided_in_this_method": false, "net_moment_μB_per_formula_unit": 0.0, "site_moments_μB": {"Ce": [0.99, -0.99]}, "with_spin_orbit": {"sizes_of_spin_moments_μB": {"Ce": 0.97}}, "without_it_on_the_same_k_points": {"sizes_of_spin_moments_μB": {"Ce": 0.98}}, "list_of_orders": [{"order": "the ground state's order (spins opposed in half of the Ce–Ce pairs at 4.10 Å, all at 4.70 Å and none at 9.72 Å)", "energy_meV_per_magnetic_atom": -6.2}, {"order": "spins opposed in half of the Ce–Ce pairs at 4.10 Å, all at 4.70 Å and all at 9.72 Å", "energy_meV_per_magnetic_atom": -1.6}, {"order": "spins opposed in half of the Ce–Ce pairs at 4.10 Å, none at 4.70 Å and none at 9.72 Å", "energy_meV_per_magnetic_atom": -0.2}, {"order": "parallel spins", "energy_meV_per_magnetic_atom": 0}, {"order": "spins opposed in all of the Ce–Ce pairs at 4.10 Å, all at 4.70 Å and none at 9.72 Å", "energy_meV_per_magnetic_atom": 3.6}]}, "ground_state": {"method": "r²SCAN", "program": "dft", "energy_above_hull_meV_per_atom": 18}, "notes_on_the_results": {"notes": ["By their coarse meshes of k-points, the list's energies can be several meV off.", "The magnetic order is undecided, since the lowest states are too close to rank with confidence. One of them has a net moment of 2.0 μB per formula unit, and the values are for another. Spins are opposed in half of the Ce–Ce pairs at 4.10 Å and in all at 4.59 Å. The spins form (111) layers 1.2 to 2.0 Å apart, two up and two down.", "This is the lowest state found from 13 collinear starts. The list's distances and energies, per Ce, are from rougher runs with fewer k-points, on the structure relaxed from parallel spins. With the two compared states relaxed and with the full k-points, this state lies 3.4 meV per Ce below parallel spins. The list leaves out further states, from +0.5 up."]}}